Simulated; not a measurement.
{"formula": "La3Rh2B2N3", "space_group": "I4/mmm", "property": "plasma frequency and Fermi velocity", "method": {"name": "r²SCAN", "program": "The DFT code and BoltzTraP2 26.3.1", "known_error": "In our tests on 28 metals, its plasma frequencies missed the measured ones by 13% in the median and were mostly too high, most of all in the magnets Fe and FeSn, at 1.7 and 2.6 times the measured."}, "notes": ["BoltzTraP2 interpolated the bands from 335 irreducible k-points. The sums over the Fermi surface are at 300 K, without spin–orbit coupling. The plasma frequency is Drude's, unscreened. All electrons are taken to have one mean free path λ, which isn't calculated. Correlations that make electrons heavier are left out."], "values": {"plasma_frequency_eV": 3.6, "rms_fermi_velocity_1e5_m_per_s": 6.12, "resistivity_times_mean_free_path_1e-16_ohm_m2": 24.0, "lowest_plasma_frequency_eV": 2.83, "highest_plasma_frequency_eV": 3.93, "resistivity_times_mean_free_path_along_best_axis_1e-16_ohm_m2": 20.0, "resistivity_times_mean_free_path_along_worst_axis_1e-16_ohm_m2": 40.6}, "structure": {"cell": {"a": 3.847, "c": 20.245}, "sites": [["La", "2a", 0, 0, 0], ["La", "4e", 0, 0, 0.373], ["Rh", "4d", 0, 0.5, 0.25], ["B", "4e", 0, 0, 0.1962], ["N", "2b", 0, 0, 0.5], ["N", "4e", 0, 0, 0.124]], "relaxed_in": "r²SCAN", "starting_structure": "a calculated one from the Open Quantum Materials Database"}, "ground_state": {"method": "r²SCAN", "program": "dft", "energy_above_hull_meV_per_atom": 0, "magnetic_order": "none"}, "notes_on_the_results": {"notes": ["The plasma frequency is 3.93 eV in the ab plane and 2.83 along c, with a root mean square of 3.60. On their own k-mesh, these sums have 0.20 states per eV and atom at the Fermi level.", "The resistivity times λ is 20.0 × 10⁻¹⁶ Ω m² in the ab plane and 40.6 along c, with a harmonic mean of 24.0."]}, "run_times": {"this_property": ["r²SCAN single point with band energies (10 atoms, 288 k-points, bands at 65 k-points): 18 s on 4 vCPUs (AMD EPYC).", "r²SCAN single point with band energies, 4 runs (10 atoms, 288 k-points): from 8 s (bands at 157 k-points) to 18 s (bands at 320 k-points) on 16 vCPUs (AMD EPYC), summing to 57 s.", "BoltzTraP2, band interpolation and Boltzmann transport, 3 runs (10 atoms, 6 bands): from 4 s (65 irreducible k-points) to 6 s (335 irreducible k-points) on 4 vCPUs (AMD EPYC), summing to 14 s.", "Together these used 17 vCPU-minutes."]}}